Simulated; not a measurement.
{"property": "core-level binding energies and their shifts (XPS)", "surface": "α-cristobalite SiO₂(101) with 4.9 single silanols per nm²", "species": "La(iPrCp)3 (tris(isopropylcyclopentadienyl)lanthanum), adsorbed whole. Its La is bonded to 1 O of the surface.", "structure_from": "r²SCAN+rVV10 in our DFT code relaxed it, after a search with a learned potential. It's the lowest structure found in which the adsorbate stays whole, and its reactions, which may lead lower, weren't searched for. In that functional it lies at -1.61 eV from the clean slab and the free adsorbate.", "slab": "The slab was cut from the bulk crystal, with two sheets of tetrahedra. Its lowest layers are held at the bulk's places, and their cut bonds are capped with H. Its top was annealed with the learned potential PET-MAD-S 1.6, and r²SCAN+rVV10 then chose among several forms. Here its cell has 64 O, 32 Si, 49 H, La and 24 C in all, on 1.63 nm², which makes 0.61 of the added species per nm².", "definition": "A binding energy is the energy that takes one electron out of that atom's core shell, with the other electrons relaxed and the nuclei held, as in the main line of an X-ray photoelectron spectrum (XPS). It counts from the clean face's vacuum level, with the substrate's own lines held where they are on the clean face, as spectra are aligned in practice. A measured spectrum counts from the sample's Fermi level, and so lies several eV lower, so it's the distances between the lines here, the substrate's included, that compare with one. A shift is this line less the other, so that a positive one is a higher binding energy. Its initial-state part is the change in the depth of the shell's Kohn–Sham level without a hole, and its final-state part is the rest, which is negative where the hole is better screened. Satellites, multiplets and vibrations are left out.", "method": "Plane-wave PAW DFT in VASP 6.6.1, in r²SCAN, HSE06 and PBEsol, all on that one structure, with a cutoff of 450 eV, real-space projectors, Gaussian smearing of 0.05 eV, the Γ point, and the Coulomb kernel cut off across the vacuum. The PAW files are O, Si_GW, H, La and C. Each energy is the difference of two self-consistent total energies, with and without the hole (ΔSCF). The hole is spherical and has no spin, and the rest of the core is frozen. The runs have no spin. The electron leaves the slab. Our own classical correction turns the thin slab, with a hole in every cell, into a thick solid with one hole. It treats the hole as a charge in a layered dielectric (after Komsa and Pasquarello, Phys. Rev. Lett. 110, 095505, 2013), whose permittivity is the slab's own answer to a field in r²SCAN. With a hole the bands' fillings are held, with few or no empty bands, so VASP's warnings of too few bands and of their order are expected. The energy is minimised until a step gains under 3 meV, or for at most 16 steps (twice, if those still gain over 30), in PBEsol from the ground state's orbitals, and then in each other functional from the last one's. That aims at the state which grows out of the ground state, though where the hole pulls an empty level down, electrons can drift into it. Charges are Bader's, from critic2, and count the hole's own. They're only a rough guide to a shift, since a hole makes its atom's basin swell, and the border between two atoms of one element moves easily. So a species' gain of Bader electrons overstates what the hole draws from the slab, most of all where its atom is bonded to the surface. A bond here is a distance within about 0.4 Å of the sum of two covalent radii.", "scale": "The calculation gives only differences, so each functional is made to match one measured line of each element, which no shift depends on: C 1s at 290.84 eV in CH4 gas (as given by Wang and Chong, 2025); O 1s at 539.9 eV in H2O gas (as given by Ozaki et al., 2016); Si 2p3/2 at 107.1 eV in SiH4 gas (our estimate from the 107.3 eV that Ozaki et al., 2016 give for Si 2p, which we take for the doublet's centre).", "known_errors": "Our lab check was on OH, water and small molecules on oxides, half of them on TiO₂. r²SCAN missed 14 measured shifts between two lines of one element in one sample by 0.30 eV on average, or 11% of their mean size (HSE06 by 0.31 eV and PBEsol by 0.29 eV), and by 1.1 at most, and had the right sign in 14 of the 14 of 0.2 eV or more. It missed 4 distances between lines of unlike elements by 0.34 eV on average, or 0.16% (HSE06 by 0.26 eV and PBEsol by 0.53 eV), and by 0.5 at most. That met our own marks. It had no case like this one, with such a species on this sort of substrate, so these values' errors may be larger. On the molecules by which we chose the PAW files, r²SCAN's shifts differed on average from those of all-electron PySCF, whose whole core relaxes, by 0.05 eV for C (1%; 10 molecules; 0.03 eV in the final-state part alone), 0.03 eV for O (2%; 8 molecules; 0.05 eV in the final-state part alone) and 0.18 eV for Si (7%; 6 molecules; 0.11 eV in the final-state part alone). In tests on a few insulators and semiconductors, a line moved by 0.03 eV on average and 0.16 at most with the holes twice as far apart, at the same coverage (21 holes, in PBEsol); by 0.03 eV on average and 0.10 at most with a thicker slab (9 holes, in PBEsol); by 0.01 eV on average and 0.08 at most with a finer k-mesh (15 holes, in PBEsol); by 0.03 eV on average and 0.13 at most with a cutoff of 600 eV and exact projectors (9 holes, in r²SCAN). Between our thin slabs of one compound, the distance of the substrate's own lines from each other varies by up to about 0.4 eV (0.7 in SrTiO₃). No shift of a surface species from a free molecule was checked against measurements, and such a one also has the error of the face's vacuum level. The lines are for this coverage, and include the field of the species in the other cells. In three PBEsol tests outside metals, a quarter of the coverage moved a line by 0.14 to 0.37 eV, or 14 to 27% of the species' change to the vacuum level. A line also depends on its structure: bonds 0.02 Å shorter moved one molecule's Hf 4f by 0.22 eV.", "not_calculated": "La's line, which charge transfer splits in two.", "substrate": {"about": "Its own lines are of a hole on one atom near the clean slab's middle, which is only 4 Å under its outermost atoms, moved by their initial-state shifts to the mean of that element's atoms there.", "binding_energy_eV": {"Si 2p3/2": {"r²SCAN": 108.64, "HSE06": 108.69, "PBEsol": 108.4}, "O 1s": {"r²SCAN": 537.97, "HSE06": 537.95, "PBEsol": 537.94}}, "electronic_permittivity_in_the_slab's_middle_in_r²SCAN": 2.2, "change_of_the_vacuum_level_from_the_clean_face's_in_r²SCAN_eV": -0.14}, "lines": [{"line": "C 1s", "atom": "C1", "which_is": "C in La(iPrCp)3, bonded to H, 2 C and La", "atoms_like_it_with_itself": 12, "bond_lengths_ang": {"H": [1.08], "C": [1.41, 1.42], "La": [2.87]}, "height_over_the_clean_face's_outermost_heavy_atom_ang": 3.2, "doubt": "Its energy was slow to settle, probably as electrons drifted into a level that the hole pulls down. So every functional's value may include some or all of that transfer, and a measured line may be split, or lie higher. ", "binding_energy_eV": {"r²SCAN": 288.84, "HSE06": 288.88, "PBEsol": 288.93}, "shifts": [{"from": "free La(iPrCp)3's C bonded to H, 2 C and La (the one at 289.18 eV in r²SCAN, 1.41, 1.41 and 2.85 Å from its heavy neighbours)", "eV": {"r²SCAN": -0.34, "HSE06": -0.35, "PBEsol": -0.36}, "initial-state_part_in_r²SCAN_eV": 0.21, "final-state_part_in_r²SCAN_eV": -0.55}], "in_r²SCAN": {"bader_charge_without_and_with_the_hole_e": [-0.25, -1.29], "species'_gain_of_bader_electrons_with_the_hole": 0.07, "range_of_the_like_atoms'_initial-state_shifts_from_this_one_eV": [-0.09, 0.1], "correction_for_the_hole's_images_already_included_eV": 2.3}}, {"line": "C 1s", "atom": "C2", "which_is": "C in La(iPrCp)3, bonded to 3 C and La", "atoms_like_it_with_itself": 3, "bond_lengths_ang": {"C": [1.41, 1.42, 1.5], "La": [2.93]}, "height_over_the_clean_face's_outermost_heavy_atom_ang": 3.4, "doubt": "Its energy was slow to settle, probably as electrons drifted into a level that the hole pulls down. So every functional's value may include some or all of that transfer, and a measured line may be split, or lie higher. ", "binding_energy_eV": {"r²SCAN": 288.99, "HSE06": 289.05, "PBEsol": 289.12}, "shifts": [{"from": "free La(iPrCp)3's C bonded to 3 C and La", "eV": {"r²SCAN": -0.37, "HSE06": -0.38, "PBEsol": -0.39}, "initial-state_part_in_r²SCAN_eV": 0.21, "final-state_part_in_r²SCAN_eV": -0.58}], "in_r²SCAN": {"bader_charge_without_and_with_the_hole_e": [-0.14, -1.23], "species'_gain_of_bader_electrons_with_the_hole": 0.06, "range_of_the_like_atoms'_initial-state_shifts_from_this_one_eV": [-0.06, 0.02], "correction_for_the_hole's_images_already_included_eV": 2.32}}, {"line": "C 1s", "atom": "C3", "which_is": "C in La(iPrCp)3, bonded to 3 H and C", "atoms_like_it_with_itself": 6, "bond_lengths_ang": {"H": [1.09, 1.09, 1.09], "C": [1.53]}, "height_over_the_clean_face's_outermost_heavy_atom_ang": 5.9, "binding_energy_eV": {"r²SCAN": 289.8, "HSE06": 289.82, "PBEsol": 289.79}, "shifts": [{"from": "free La(iPrCp)3's C bonded to 3 H and C (the mean of 6 such atoms, at 290.21 eV in r²SCAN, which lie from 290.00 to 290.38)", "eV": {"r²SCAN": -0.41, "HSE06": -0.41, "PBEsol": -0.42}, "initial-state_part_in_r²SCAN_eV": -0.04, "final-state_part_in_r²SCAN_eV": -0.37}], "in_r²SCAN": {"bader_charge_without_and_with_the_hole_e": [0.1, -1.1], "species'_gain_of_bader_electrons_with_the_hole": 0.06, "range_of_the_like_atoms'_initial-state_shifts_from_this_one_eV": [-0.09, 0.33], "correction_for_the_hole's_images_already_included_eV": 2.51}}, {"line": "C 1s", "atom": "C4", "which_is": "C in La(iPrCp)3, bonded to H and 3 C", "atoms_like_it_with_itself": 3, "bond_lengths_ang": {"H": [1.1], "C": [1.51, 1.53, 1.53]}, "height_over_the_clean_face's_outermost_heavy_atom_ang": 3.6, "binding_energy_eV": {"r²SCAN": 290.07, "HSE06": 290.11, "PBEsol": 290.12}, "shifts": [{"from": "free La(iPrCp)3's C bonded to H and 3 C (the mean of 3 such atoms, at 290.52 eV in r²SCAN, which lie from 290.40 to 290.59)", "eV": {"r²SCAN": -0.45, "HSE06": -0.45, "PBEsol": -0.47}, "initial-state_part_in_r²SCAN_eV": 0.07, "final-state_part_in_r²SCAN_eV": -0.52}], "in_r²SCAN": {"bader_charge_without_and_with_the_hole_e": [0.12, -1.04], "species'_gain_of_bader_electrons_with_the_hole": 0.06, "range_of_the_like_atoms'_initial-state_shifts_from_this_one_eV": [-0.05, 0.1], "correction_for_the_hole's_images_already_included_eV": 2.35}}, {"line": "O 1s", "atom": "O5", "which_is": "surface O bonded to H and Si, and to La of the species", "atoms_like_it_with_itself": 1, "bond_lengths_ang": {"H": [0.97], "Si": [1.65], "species La": [2.66]}, "hydrogen_bonds": ["donated to O, 2.24 Å from the H"], "height_over_the_clean_face's_outermost_heavy_atom_ang": 0.1, "binding_energy_eV": {"r²SCAN": 538.65, "HSE06": 538.64, "PBEsol": 538.56}, "shifts": [{"from": "the substrate's own line", "eV": {"r²SCAN": 0.68, "HSE06": 0.69, "PBEsol": 0.62}, "initial-state_part_in_r²SCAN_eV": 0.7, "final-state_part_in_r²SCAN_eV": -0.02}], "in_r²SCAN": {"bader_charge_without_and_with_the_hole_e": [-1.51, -0.93], "correction_for_the_hole's_images_already_included_eV": 2.2}}], "agreement_of_the_functionals": {"shifts_whose_sign_they_agree_on": 5, "shifts_whose_sign_they_disagree_on": 0, "their_mean_span": "0.03 eV, or 6% of the shifts' mean size"}, "clean_face's_top_atoms'_binding_energies_in_r²SCAN_eV": ["O bonded to H and Si, 0.3 Å deep: 538.52", "O bonded to 2 Si, 1.3 Å deep: 538.13", "O bonded to 2 Si, 1.9 Å deep: 538.04", "O bonded to 2 Si, 2.9 Å deep: 537.98"], "structure": {"about": "In Å, with z along the outward normal. The atoms with lines are numbered, and the rest of the species and the slab's nearest atoms follow.", "cell_ang": [[12.857, 0.0, 0.0], [-2.052, 12.692, 0.0], [0.0, 0.0, 25.0]], "atoms": ["C1 0.00 0.00 0.00", "C2 -5.02 1.41 0.19", "C3 -5.15 1.10 2.70", "C4 -0.32 2.56 0.40", "O5 -3.48 -1.07 -3.15", "La -2.76 -0.19 -0.75", "C -2.86 -3.03 -0.47", "C -4.22 -2.67 -0.25", "C -5.40 -3.13 -1.07", "C -6.73 -2.57 -0.55", "C -5.47 -4.66 -1.08", "C -4.26 -1.95 0.96", "C -2.95 -1.87 1.49", "C -2.09 -2.57 0.62", "H -2.47 -3.60 -1.31", "H -5.30 -2.78 -2.11", "H -7.55 -2.91 -1.18", "H -6.73 -1.48 -0.55", "H -6.91 -2.92 0.47", "H -5.77 -5.03 -0.10", "H -6.21 -5.02 -1.81", "H -4.50 -5.13 -1.28", "H -5.15 -1.55 1.43", "H -2.66 -1.42 2.43", "H -1.03 -2.71 0.75", "C -0.55 1.24 -1.83", "C -0.33 1.31 -0.43", "C -0.53 2.28 1.89", "C 0.99 3.33 0.18", "C 0.01 -0.86 -1.12", "C -0.33 -0.10 -2.25", "H -0.87 2.07 -2.45", "H -1.14 3.21 0.06", "H 0.30 1.70 2.30", "H -1.45 1.71 2.07", "H -0.59 3.21 2.45", "H 1.11 3.59 -0.87", "H 1.84 2.72 0.49", "H 1.00 4.26 0.76", "H 0.24 -0.29 1.01", "H 0.24 -1.91 -1.13", "H -0.44 -0.48 -3.26", "C -3.92 2.31 0.19", "C -5.90 1.10 1.37", "C -7.06 2.10 1.42", "C -5.28 1.07 -1.15", "C -4.38 1.79 -1.98", "C -3.55 2.55 -1.15", "H -3.49 2.78 1.06", "H -6.34 0.11 1.21", "H -4.75 2.09 2.92", "H -4.32 0.39 2.69", "H -5.82 0.83 3.52", "H -7.63 2.09 0.49", "H -7.74 1.88 2.24", "H -6.68 3.12 1.55", "H -6.04 0.36 -1.49", "H -4.35 1.78 -3.06", "H -2.77 3.23 -1.49", "H -3.53 -2.04 -3.19", "Si -3.46 -0.34 -4.63", "H -4.01 -4.56 -2.89", "H -6.66 2.18 -2.49", "H 1.32 1.63 -2.87", "O -4.83 0.44 -4.95", "H 1.90 4.40 -3.08", "O -2.25 0.72 -4.60", "H -7.61 -0.40 -3.39", "O 0.26 0.82 -5.43", "O -3.28 -1.49 -5.75", "O -3.54 -4.22 -3.66", "O -7.40 2.17 -3.12", "O -1.09 -2.66 -4.96", "O -1.06 3.04 -5.13", "O -7.25 -1.28 -3.54", "O 1.55 5.29 -3.20", "O 1.85 2.01 -3.60", "O -1.68 5.08 -3.53", "O 0.11 -4.14 -3.09", "O -5.93 3.88 -4.54", "O 1.48 -2.46 -4.54", "Si -1.20 1.49 -5.56", "O 3.17 7.01 -4.53"]}, "run_times": ["the ground state of a slab in VASP, in PBEsol and then r²SCAN and then HSE06, with its answer to a field (170 atoms): 2,599 s on 16 vCPUs (AMD EPYC).", "a core hole of a slab in VASP, in PBEsol and then r²SCAN and then HSE06, 5 runs (170 atoms): 1,207 to 2,349 s each on 16 vCPUs (AMD EPYC, Intel Xeon)."]}